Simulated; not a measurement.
{"formula": "Zn2TeSe", "space_group": "P3m1", "property": "point defect", "of": {"defect": "V on Zn's site", "site": ["Zn", "1b", "1/3", "2/3", 0.4679]}, "method": {"name": "HSE06 supercell at one k-point, with the atoms held where r²SCAN+rVV10 left them after a search in PBEsol, and corrected for its size", "program": "VASP 6.6.1, with our DFT code for the band gap and the permittivities, and pydefect 0.10.1 for the correction", "known_error": "Twelve levels of V to Ni in five semiconductors, none an oxide or halide, lay 0.2 eV too near the valence band on average and up to 0.75."}, "notes": ["Charges from +3 to −1 were calculated, in a supercell of 48 atoms whose images lie 10.7 Å apart. There, at one mean-value k-point, away from Γ, VASP relaxed 29 defect structures with PBEsol, and then, with r²SCAN+rVV10, the best at each charge that the defect held. A relaxation stops, often at its first step in the second functional, once it is predicted to gain under 4 meV more in the first or 8 meV in the second, and that gain is counted. One that runs out of steps may have up to 50 meV left. The size correction (after Kumagai and Oba) uses a static permittivity of 9.7 to 10.1 by axis. Of two sites it is on the one that is lowest at a charge of +3, by 0.37 eV in PBEsol. Its other charges were started only there, and on another site its levels may differ.", "Where V has a partly filled d or f shell, its levels are less sure, since its structures and spins come from semilocal functionals, and a hybrid too can misplace such a shell.", "Only the nearest neighbours are listed, so longer bonds may be left out.", "The remaining notes are on the crystal's structure and ground state.", "Without spin–orbit coupling, a narrow gap in r²SCAN+rVV10 of a compound of Sb, Te, Hg or Tl can be too wide as well as too narrow.", "With spin–orbit coupling a gap in r²SCAN+rVV10 is usually too narrow, so it needn't be nearer the real one than the gap without."], "caution": "The crystal's structure or ground state is in some doubt; see the notes after the results.", "values": {"host_band_gap_eV": 1.5, "stable_charges": [1, 0], "transition_levels": [{"charges": "+1/0", "above_valence_band_eV": 0.52, "below_conduction_band_eV": 0.98}]}, "structure": {"cell": {"a": 4.139, "c": 6.809}, "sites": [["Zn", "1a", 0, 0, 0], ["Zn", "1b", "1/3", "2/3", 0.4679], ["Te", "1a", 0, 0, 0.613], ["Se", "1b", "1/3", "2/3", 0.1092]], "relaxed_in": "r²SCAN+rVV10", "starting_structure": "a calculated one from the Alexandria database"}, "ground_state": {"method": "r²SCAN+rVV10", "program": "our DFT code", "energy_above_hull_meV_per_atom": 36, "magnetic_order": "none"}, "notes_on_the_results": {"notes": ["VASP then ran HSE06 on two of the defect's structures and on the perfect cell, with the atoms held. Those are the states that were stable in r²SCAN or might become so, with any other spin that lay lowest in PBEsol but that neither of the two could hold, and the hybrid hasn't tested any other charge. The valence-band top is the perfect cell's highest level, moved by r²SCAN's step from its k-point to the true top, and the gap of 1.5 eV is HSE06's by our DFT code. These values leave out spin–orbit coupling, which narrows the ground state's gap by 0.26 eV.", "As the Fermi level rises through the gap, the defect's charge goes from +1 to 0. (+1/0) lies 0.52 eV above the valence-band top and 0.98 eV below the conduction-band bottom. No negative state was found to be stable in the gap.", "Counting from the valence-band top, the study from r²SCAN+rVV10's energies, in the same gap, has (+1/0) at 0.68 eV.", "At a charge of +1, with two unpaired electrons and 89% of the atoms' spin on one V, it has 1 Se at 2.46 Å and 3 Te at 2.63 Å, where Zn had 1 Se at 2.44 Å and 3 Te at 2.59 Å. At a charge of 0, with three unpaired electrons and 93% of the atoms' spin on one V, it has 1 Se at 2.48 Å and 3 Te at 2.67 Å, where Zn had 1 Se at 2.44 Å and 3 Te at 2.59 Å, and lies 0.3 Å off the site.", "The remaining notes are on the crystal's structure and ground state.", "Another structure of this formula, one from Alexandria in space group I-42d, lies 22 meV per atom below the crystal."]}, "run_times": {"this_property": ["Our DFT code, r²SCAN single point, 2 runs (4 atoms): 5 s (144 k-points) and 7 s (450 k-points) on 4 vCPUs (AMD EPYC).", "Our DFT code, r²SCAN single point with band energies, 2 runs (4 atoms, 144 k-points): 5 s (bands at 4 k-points) and 9 s (bands at 82 k-points) on 4 vCPUs (AMD EPYC).", "Our DFT code, HSE06 single point (4 atoms, 196 k-points): 19 s on 16 vCPUs (AMD EPYC).", "Our DFT code, r²SCAN single point with band energies (4 atoms, 240 k-points, bands at 4 k-points): 5 s on 4 vCPUs (AMD EPYC).", "Our DFT code, r²SCAN DFPT Γ-point phonons, permittivity and Born charges with their ground state (4 atoms, 288 k-points, 972-point k-mesh for the density and further k-points of its own for the field's response): 25 s on 16 vCPUs (AMD EPYC).", "pydefect, finite-size charge corrections, 29 runs: 2 to 4 s each on 4 vCPUs, summing to 61 s.", "Its runs, timed or not, include those on the perfect crystal, and the semilocal search for the defect's structures."]}}